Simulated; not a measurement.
{"formula": "Ba2PdF6", "space_group": "Cmce", "property": "electric field gradients and quadrupole couplings", "method": {"name": "r²SCAN", "program": "dft", "known_error": "In our tests on 74 crystals, 83 quadrupole couplings of various elements lay typically 10% from the measured ones, and within 25% four times in five, though small ones can be far off."}, "notes": ["The gradients are for atoms at rest. Vzz is the tensor's principal value of largest size. A coupling is the size of eQVzz/h, for the isotope's tabulated quadrupole moment Q (Stone, IAEA, INDC(NDS)-0833, 2021). A site's number counts its element's sites in the structure's order.", "The remaining notes are on the crystal's structure and ground state.", "In our tests on compounds of Rh, Ir, Pd, Pt or Au with oxygen or a halogen, the gap in r²SCAN was typically 30 to 50% narrower than HSE06's, which may itself be too wide."], "caution": "Some of these results are doubtful; see the notes after them.", "values": {"sites": {"Ba": {"Vzz_1e21_V_per_m2": 5.06, "asymmetry": 0.35, "Vzz_axis": "along a", "isotope": "137Ba", "quadrupole_coupling_size_MHz": 28.9, "highest_NQR_line_MHz": 14.7}, "Pd": {"Vzz_1e21_V_per_m2": null}, "F1": {"Vzz_1e21_V_per_m2": 0.48, "asymmetry": 0.96}, "F2": {"Vzz_1e21_V_per_m2": 13.5, "asymmetry": 0.15}}}, "structure": {"cell": {"a": 17.075, "b": 6.201, "c": 6.196}, "sites": [["Ba", "8d", 0.3396, 0, 0], ["Pd", "4a", 0, 0, 0], ["F", "8e", 0.25, 0.2442, 0.25], ["F", "16g", 0.0826, 0.1581, 0.8416]], "relaxed_in": "r²SCAN", "starting_structure": "a measured one from the Crystallography Open Database"}, "ground_state": {"method": "r²SCAN", "program": "dft", "energy_above_hull_meV_per_atom": 0, "magnetic_order": "none"}, "notes_on_the_results": {"notes": ["In 10²¹ V/m², Vzz comes out as −29.6 (asymmetry 0.02) at Pd. That isn't given as a value, since it's what is left of large parts that cancel, on which our codes have disagreed.", "Where the asymmetry is near 1, Vzz's sign and axis say little."]}, "run_times": {"this_property": ["r²SCAN single point with electric field gradients (18 atoms, 120 k-points): 19 s on 4 vCPUs (Intel Xeon)."]}}